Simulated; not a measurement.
{"material": "amorphous SiO₂/largely crystalline HfO₂ with an oxide layer of 50% C and 50% Ta", "family": "dipole layers between amorphous silica and largely crystalline hafnia", "design": {"dopant": "Ta", "codopant": "C", "share": 50}, "added_cations_1e14_per_cm2": {"C": 3.63, "Ta": 3.63}, "method": "Learned potentials made this structure. NEP89 quenched the two films, and PET-MAD relaxed them, and then, with every mass set to 25 u, melted the middle of the stack at 5000 K, held it at 3200 K for 4.5 ps, cooled it to 1400 K in 9 ps and then to 100 K, and relaxed it. r²SCAN at 500 eV (PAW, Γ point, dipole correction) then relaxed it for up to 12 steps, towards 0.12 eV/Å. Atoms tagged 0 stayed where the potentials put them, and those tagged 2 moved as one body. The undoped stacks' and crystalline oxides' values were calculated beforehand in the DFT code, with the same PAW files. A threshold shift is the vacuum step of a blank, which is the same stack with a layer of HfO₂, less this stack's. In trials with C alone, no chain of bonds joined the silica to the hafnia in 12 of 16 cells. The shift of such a cell is that of two separate faces with the oxide between them, and not of a bonded gate stack. About half of the carbon was free CO₂.", "check_against_measurements": "This method missed its check: for six elements, differences between mean shifts were 0.32 V off, where 0.25 was allowed and predicting no change gives 0.44. That supports a large change's direction, and not its size. The other quantities are unchecked.", "limits": "There is no silicon channel, gate metal or fixed charge, and the layer was put at the interface by hand. The potentials have no explicit long-range electrostatics. PET-MAD's energies favour large dipoles more than r²SCAN's do, so it probably exaggerates differences between layers. The slab's free faces can set its gap. The melt's height is fixed by an assumed volume for each oxide, which the added thickness mostly repeats.", "note": "This is one small glass. Its step scatters from glass to glass by 0.6 to 1.2 V, depending on the layer, so only the mean of many is a prediction. A state's shares are as the DFT code divides it among the atoms, and another division would give other shares.", "zero_of_the_shifts": "The blank only adds HfO₂ to HfO₂, which should shift nothing, yet its vacuum step lies 0.26 ± 0.05 V from that of the stack with no layer, for an unknown cause. So the zero of these shifts is unsure by about that much, and those from the blank were mostly more negative than the measured ones.", "threshold_shift_of_all_cells_V": {"mean": -0.28, "standard_error": 0.088, "cells": 122, "mean_from_the_stack_with_no_layer": -0.017}, "r2SCAN": {"vacuum_step_hafnia_less_silica_eV": 0.35, "slab_gap_eV": 2.442, "highest_filled_state_shares": {"O": 0.95, "Si": 0.0, "Hf": 0.05, "Ta": 0.0, "C": 0.0}, "lowest_empty_state_shares": {"O": 0.36, "Si": 0.04, "Hf": 0.0, "Ta": 0.6, "C": 0.0}, "threshold_shift_V": -1.688, "largest_force_left_eV_per_angstrom": 1.666, "dopants": {"C": {"effective_coordination_number": 2.0, "oxygen_bond_angstrom": 1.159, "share_of_its_oxygens_on_Si": 0.0, "share_of_its_oxygens_on_Hf": 0.25}, "Ta": {"effective_coordination_number": 4.2, "oxygen_bond_angstrom": 1.891, "share_of_its_oxygens_on_Si": 0.29, "share_of_its_oxygens_on_Hf": 0.36}}, "Si_O_Si_bridges": 46, "oxygens_on_one_Si": 4, "O_O_bonds": 0}, "structure_from_the_learned_potentials": {"cell_angstrom": [10.5, 10.5, 31.0], "elements": "O Si O O O O Si O O O Si O O O Si O O Si O Si O Si O O O Si O Si Si O Si Si O O O O Si O O O O O Si O O O O O Si Si Si Si O O O O O O O O Si O O Si Si Si O O Si O Si O Hf O O O Hf Hf Hf O O O Hf Hf O O O Hf Hf O O Hf O O O O Hf O O Hf Hf Hf O O O O O O Hf O Hf O O O O O Hf O Hf Hf O Hf O Hf O O O O O O Hf O Hf O O O O O Hf Hf O O O O O Ta C O O O O C O O O O Ta O O C O O Ta O O O C O Ta O", "tags": "10101111011001011011101010001011110111000010000100101010010000010110110022222221112212211212111112211222112221112121212121212121221122121211121111111111111111111111111111", "positions_angstrom": [[6.842, 2.404, 13.443], [9.276, 6.598, 9.202], [1.16, 10.352, 10.686], [2.996, 5.014, 5.485], [9.236, 1.073, 10.762], [7.878, 7.614, 12.724], [10.351, 0.24, 11.58], [7.536, 10.174, 13.567], [1.563, 6.036, 7.216], [8.723, 6.203, 10.684], [1.31, 2.254, 13.002], [9.256, 2.443, 7.77], [2.486, 1.594, 9.21], [5.01, 0.463, 13.657], [8.118, 1.306, 7.659], [5.088, 8.485, 11.824], [5.024, 3.692, 12.1], [5.619, 5.34, 8.756], [3.546, 0.506, 11.514], [2.658, 0.304, 10.188], [9.628, 5.697, 13.183], [3.418, 9.474, 7.74], [6.545, 0.709, 19.79], [8.483, 7.932, 8.684], [6.62, 0.724, 11.499], [4.455, 5.193, 6.188], [5.246, 6.572, 5.826], [1.819, 4.564, 6.553], [6.482, 0.842, 13.119], [4.248, 5.209, 7.846], [3.509, 0.283, 13.104], [1.481, 3.863, 10.438], [3.875, 6.082, 12.355], [0.824, 5.04, 11.374], [0.328, 7.123, 9.149], [7.202, 5.065, 12.657], [8.633, 8.955, 13.234], [3.039, 4.375, 10.363], [0.644, 3.569, 9.057], [4.739, 2.2, 7.903], [10.146, 8.079, 6.775], [4.772, 8.794, 7.164], [8.36, 6.136, 12.261], [6.522, 4.073, 8.237], [7.016, 1.912, 6.625], [3.622, 9.763, 9.342], [6.17, 6.789, 8.284], [7.49, 3.099, 11.011], [5.922, 2.996, 7.146], [5.887, 7.631, 6.911], [7.694, 1.539, 10.589], [8.675, 8.676, 7.259], [2.576, 1.488, 13.689], [8.685, 10.321, 7.307], [1.535, 2.57, 11.418], [0.257, 4.085, 6.45], [2.465, 3.141, 7.074], [9.686, 9.352, 12.081], [2.119, 8.528, 7.593], [7.323, 1.287, 9.074], [10.026, 3.853, 7.903], [3.101, 0.407, 7.006], [5.366, 3.873, 5.886], [6.649, 3.584, 12.321], [0.922, 7.451, 7.655], [0.627, 5.178, 12.98], [1.568, 6.386, 13.648], [9.201, 5.213, 8.304], [4.259, 4.877, 11.303], [5.384, 5.49, 10.325], [3.167, 1.871, 7.754], [7.318, 8.254, 6.421], [9.657, 2.401, 23.985], [8.302, 9.405, 25.445], [3.052, 5.901, 25.455], [8.302, 5.901, 25.447], [9.67, 5.9, 23.978], [7.001, 4.149, 25.084], [9.67, 9.402, 23.976], [9.402, 5.955, 21.709], [1.628, 5.858, 21.581], [6.799, 5.891, 21.635], [1.755, 7.651, 25.085], [7.007, 7.652, 25.076], [1.231, 7.662, 19.909], [8.244, 0.665, 23.495], [5.852, 2.403, 25.513], [0.126, 2.379, 20.294], [7.945, 7.572, 21.403], [2.994, 4.144, 23.504], [6.986, 7.058, 19.475], [1.748, 0.653, 25.092], [7.494, 0.912, 15.984], [4.14, 9.533, 21.822], [4.283, 7.665, 20.119], [3.96, 7.148, 15.226], [5.238, 9.561, 20.006], [0.6, 2.401, 25.515], [5.523, 4.149, 23.7], [5.411, 2.406, 20.194], [2.734, 4.138, 21.376], [4.418, 5.902, 23.983], [0.274, 4.149, 23.702], [5.862, 5.906, 25.505], [1.181, 9.115, 17.377], [9.379, 2.362, 21.881], [3.006, 7.654, 23.501], [5.522, 0.655, 23.7], [4.406, 2.403, 23.992], [4.071, 4.077, 19.884], [2.744, 0.67, 21.391], [4.12, 5.811, 21.826], [5.863, 9.4, 25.506], [9.21, 8.017, 19.837], [5.533, 7.653, 23.689], [6.099, 8.84, 15.515], [7.001, 0.654, 25.084], [6.865, 2.38, 21.645], [4.417, 9.403, 23.984], [0.197, 9.468, 20.283], [3.044, 2.404, 25.473], [2.727, 7.619, 21.384], [8.245, 4.142, 23.496], [7.935, 4.141, 21.354], [0.611, 5.905, 25.509], [1.593, 2.405, 21.7], [3.051, 9.404, 25.457], [4.156, 2.375, 21.842], [0.274, 0.656, 23.701], [2.993, 0.665, 23.506], [5.299, 5.774, 20.051], [4.045, 0.712, 19.826], [1.749, 4.148, 25.091], [8.294, 2.403, 25.464], [7.089, 6.802, 16.819], [0.285, 7.652, 23.692], [6.562, 4.099, 19.809], [8.257, 7.654, 23.491], [7.956, 0.611, 21.318], [0.185, 5.76, 20.061], [1.32, 0.669, 19.845], [0.61, 9.399, 25.508], [6.83, 9.258, 21.316], [9.35, 4.035, 19.942], [5.076, 2.476, 17.797], [7.727, 9.687, 15.833], [4.048, 2.656, 17.272], [0.971, 3.72, 13.661], [7.926, 4.017, 16.009], [0.864, 0.258, 15.772], [4.79, 6.131, 17.993], [5.697, 8.734, 10.861], [9.388, 9.434, 21.879], [9.799, 6.126, 18.162], [1.628, 9.416, 21.698], [0.152, 1.122, 12.928], [5.3, 7.476, 16.842], [9.365, 0.677, 19.904], [5.705, 4.386, 15.458], [1.017, 9.94, 16.575], [1.316, 4.079, 19.792], [2.973, 9.221, 13.423], [3.195, 7.322, 13.605], [5.236, 8.888, 18.02], [3.04, 2.811, 16.746], [6.324, 8.979, 9.932], [6.819, 4.189, 15.743], [8.569, 9.04, 17.44], [8.383, 7.29, 18.168], [9.191, 8.857, 14.727]]}, "structure_after_r2SCAN": {"cell_angstrom": [10.5, 10.5, 31.0], "elements": "O Si O O O O Si O O O Si O O O Si O O Si O Si O Si O O O Si O Si Si O Si Si O O O O Si O O O O O Si O O O O O Si Si Si Si O O O O O O O O Si O O Si Si Si O O Si O Si O Hf O O O Hf Hf Hf O O O Hf Hf O O O Hf Hf O O Hf O O O O Hf O O Hf Hf Hf O O O O O O Hf O Hf O O O O O Hf O Hf Hf O Hf O Hf O O O O O O Hf O Hf O O O O O Hf Hf O O O O O Ta C O O O O C O O O O Ta O O C O O Ta O O O C O Ta O", "tags": "10101111011001011011101010001011110111000010000100101010010000010110110022222221112212211212111112211222112221112121212121212121221122121211121111111111111111111111111111", "positions_angstrom": [[6.92, 2.414, 13.475], [9.276, 6.598, 9.202], [1.131, 10.33, 10.669], [2.996, 5.014, 5.485], [9.116, 0.768, 10.799], [7.904, 7.503, 12.685], [10.336, 0.128, 11.63], [7.422, 9.92, 13.296], [1.563, 6.036, 7.216], [8.722, 6.155, 10.652], [1.282, 2.23, 12.986], [9.256, 2.443, 7.77], [2.486, 1.594, 9.21], [4.962, 0.48, 13.68], [8.118, 1.306, 7.659], [5.004, 8.231, 12.208], [5.081, 3.571, 11.988], [5.619, 5.34, 8.756], [3.503, 0.446, 11.537], [2.64, 0.294, 10.2], [9.598, 5.556, 13.137], [3.418, 9.474, 7.74], [6.056, 0.452, 19.824], [8.483, 7.932, 8.684], [6.496, 0.831, 11.592], [4.455, 5.193, 6.188], [5.246, 6.572, 5.826], [1.819, 4.564, 6.553], [6.498, 0.827, 13.297], [4.248, 5.209, 7.846], [3.48, 0.248, 13.14], [1.506, 3.823, 10.427], [3.807, 5.897, 12.384], [0.85, 5.015, 11.327], [0.328, 7.123, 9.149], [7.153, 5.014, 12.58], [8.633, 8.827, 13.259], [3.072, 4.276, 10.311], [0.644, 3.569, 9.057], [4.739, 2.2, 7.903], [10.146, 8.079, 6.775], [4.772, 8.794, 7.164], [8.353, 6.032, 12.226], [6.522, 4.073, 8.237], [7.016, 1.912, 6.625], [3.622, 9.763, 9.342], [6.17, 6.789, 8.284], [7.635, 3.03, 11.023], [5.922, 2.996, 7.146], [5.887, 7.631, 6.911], [7.644, 1.441, 10.634], [8.675, 8.676, 7.259], [2.513, 1.446, 13.7], [8.685, 10.321, 7.307], [1.526, 2.532, 11.404], [0.257, 4.085, 6.45], [2.465, 3.141, 7.074], [9.867, 9.215, 12.287], [2.119, 8.528, 7.593], [7.323, 1.287, 9.074], [10.026, 3.853, 7.903], [3.101, 0.407, 7.006], [5.366, 3.873, 5.886], [6.694, 3.494, 12.281], [0.922, 7.451, 7.655], [0.628, 5.152, 12.931], [1.488, 6.436, 13.508], [9.201, 5.213, 8.304], [4.266, 4.783, 11.294], [5.342, 5.501, 10.313], [3.167, 1.871, 7.754], [7.318, 8.254, 6.421], [9.142, 2.148, 24.033], [7.788, 9.152, 25.494], [2.537, 5.648, 25.504], [7.787, 5.648, 25.495], [9.155, 5.647, 24.026], [6.486, 3.896, 25.133], [9.155, 9.149, 24.025], [8.902, 5.744, 21.721], [1.126, 5.592, 21.637], [6.292, 5.659, 21.672], [1.24, 7.398, 25.134], [6.492, 7.399, 25.125], [0.708, 7.397, 19.986], [7.729, 0.412, 23.543], [5.338, 2.15, 25.562], [-0.361, 2.137, 20.366], [7.454, 7.335, 21.46], [2.479, 3.89, 23.552], [6.532, 6.777, 19.485], [1.233, 0.4, 25.141], [6.776, 0.672, 15.302], [3.647, 9.259, 21.842], [3.772, 7.406, 20.1], [3.636, 6.854, 15.219], [4.741, 9.296, 20.039], [0.085, 2.148, 25.563], [5.008, 3.896, 23.749], [4.925, 2.146, 20.254], [2.245, 3.877, 21.427], [3.903, 5.648, 24.031], [-0.241, 3.896, 23.75], [5.347, 5.653, 25.553], [0.118, 9.208, 17.936], [8.863, 2.114, 21.921], [2.492, 7.4, 23.549], [5.007, 0.402, 23.749], [3.891, 2.15, 24.04], [3.585, 3.83, 19.916], [2.26, 0.421, 21.442], [3.619, 5.574, 21.855], [5.348, 9.147, 25.555], [8.646, 7.944, 19.848], [5.018, 7.4, 23.737], [5.761, 8.42, 15.286], [6.486, 0.401, 25.132], [6.361, 2.126, 21.682], [3.902, 9.15, 24.033], [-0.284, 9.239, 20.354], [2.529, 2.151, 25.522], [2.234, 7.365, 21.43], [7.73, 3.889, 23.544], [7.436, 3.893, 21.402], [0.096, 5.652, 25.557], [1.091, 2.161, 21.766], [2.536, 9.151, 25.505], [3.652, 2.12, 21.874], [-0.241, 0.403, 23.75], [2.478, 0.412, 23.554], [4.81, 5.517, 20.106], [3.557, 0.442, 19.856], [1.234, 3.895, 25.14], [7.779, 2.15, 25.512], [6.716, 6.533, 16.825], [-0.23, 7.399, 23.74], [6.076, 3.84, 19.856], [7.742, 7.4, 23.54], [7.458, 0.356, 21.365], [-0.287, 5.481, 20.112], [0.843, 0.442, 19.91], [0.095, 9.146, 25.556], [6.312, 8.997, 21.346], [8.865, 3.8, 19.996], [4.654, 2.265, 17.819], [7.243, 9.432, 15.684], [3.716, 2.676, 17.249], [0.973, 3.705, 13.627], [7.852, 3.572, 16.364], [-0.122, 0.682, 16.757], [4.376, 5.838, 17.969], [5.69, 8.459, 11.291], [8.876, 9.188, 21.934], [9.317, 6.007, 18.229], [1.146, 9.165, 21.75], [0.098, 1.124, 12.9], [4.919, 7.16, 16.853], [8.876, 0.438, 19.951], [5.669, 3.939, 15.654], [-0.012, 10.205, 17.35], [0.842, 3.822, 19.828], [2.943, 9.206, 13.483], [3.157, 7.278, 13.551], [4.826, 8.62, 17.956], [2.784, 3.039, 16.676], [6.355, 8.701, 10.391], [6.762, 3.743, 16.018], [7.851, 8.992, 17.435], [7.913, 7.178, 18.222], [8.913, 8.707, 14.837]]}, "run_times": ["melt and quench of 2 cells with the learned potential PET-MAD, 64 runs (170 atoms): 2,721 to 7,234 s each on 4 vCPUs (AMD EPYC, Intel Xeon).", "r²SCAN relaxation, 125 runs (170 atoms): 143 to 1,451 s each on 16 vCPUs (AMD EPYC, Intel Xeon).", "HSE06 single point, 4 runs (170 atoms): 526 to 774 s each on 16 vCPUs (AMD EPYC, Intel Xeon)."]}